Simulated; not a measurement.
{"formula": "La6Co2N", "space_group": "C2/m", "property": "magnetic ground state among collinear orders", "method": {"name": "r²SCAN+rVV10", "program": "dft", "known_error": "On metals of V to Ni other than oxides and halides in our tests, it told rightly whether a magnet has a net moment or is an antiferromagnet in 82 of 96, made strong magnets' net moments 14% too large on average, and gave moments to 13 of 22 that have no magnetic order. Its competing phases and elements may have used any of our builds. Put on one zero, their energies agreed within 0.13 meV per atom in nine of ten, but about one magnetic run in fifty ended in another state."}, "notes": ["The moments are spins alone, and a site's is that within a sphere whose radius is about 0.4 of its atom's shortest bond.", "The polarisation is averaged over about 0.1 eV."], "caution": "Some of these results are doubtful; see the notes after them.", "structure": {"cell": {"a": 15.426, "b": 3.905, "c": 8.942, "beta": 105.79}, "sites": [["La", "4i", 0.0202, 0, 0.2761], ["La", "4i", 0.2984, 0, 0.366], ["La", "4i", 0.3738, 0, 0.9592], ["Co", "4i", 0.3444, 0, 0.6862], ["N", "2a", 0, 0, 0]], "relaxed_in": "r²SCAN+rVV10", "starting_structure": "a calculated one from the Alexandria database"}, "values": {"magnetic_order": "ferromagnetic", "kind_of_order_is_decided_in_this_method": false, "net_moment_μB_per_formula_unit": 0.36, "magnetisation_T": 0.016, "site_moments_μB": {"Co": 0.07}, "spin_polarisation_at_fermi_level_percent": 3, "list_of_orders": [{"order": "parallel spins", "energy_meV_per_magnetic_atom": 0}, {"order": "no moments", "energy_meV_per_magnetic_atom": 9.4}]}, "ground_state": {"method": "r²SCAN+rVV10", "program": "dft", "energy_above_hull_meV_per_atom": 95}, "notes_on_the_results": {"notes": ["By their coarse meshes of k-points, the list's energies can be several meV off.", "The magnetic order is undecided, since no order with opposed spins was tried. The values are for parallel spins. DFT often gives a metal weak moments that the real one lacks, so this one's may not be real.", "This is the lowest state found from two collinear starts. The list's distances and energies, per Co, are from rougher runs with fewer k-points, on the structure relaxed from parallel spins. With the two compared states relaxed and with the full k-points, the best other state lies 4.3 meV per Co higher."]}}